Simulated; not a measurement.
{"formula": "CsPt2Se3", "space_group": "R-3m", "property": "phonon spectrum", "method": {"name": "harmonic phonons by finite displacements in r²SCAN+rVV10", "program": "The DFT code for the forces and phonopy 4.13 for the interpolation, with our own scripts for the force constants and sums", "known_error": "In our tests of r²SCAN on insulators without moments, the highest optical frequency at Γ, without any longitudinal shift, was typically 1.3% from the measured one (91 crystals) and the entropy at 298 K 1.2% (62), with nine in ten within about 6 and 4%, but one soft polar mode was 30% too low."}, "notes": ["The force constants are from frozen waves at 4 distinct wavevectors, on a superlattice that is at least 14 Å across.", "The LO–TO splitting is from Born charges and ε∞ found by perturbation theory with r²SCAN.", "The optical frequencies at Γ are without the shift of the longitudinal modes.", "The sums over the modes are given whether or not the crystal survives to each temperature, and leave out anharmonicity and thermal expansion.", "An instability between the calculated wavevectors could be missed, as could a weak one to a uniform strain.", "The Debye temperature is that of a Debye spectrum with the same mean frequency, and can lie far from the usual one, which rests on the sound waves.", "The dispersion's lines are in the reciprocal axes of the conventional cell, and run from Γ up to the wave that doubles the primitive cell. A point with * is interpolated, which is least sure for the lowest branches, and can make a real mode imaginary. At ζ = 0 the longitudinal modes have their shift for that direction.", "Wavevectors q are in the reciprocal axes of the conventional cell.", "The values leave out spin–orbit coupling.", "The remaining notes are on the crystal's structure and ground state.", "The gap in r²SCAN+rVV10 is typically 20 to 30% too narrow, by our tests.", "With spin–orbit coupling a gap in r²SCAN+rVV10 is usually too narrow, so it needn't be nearer the real one than the gap without."], "structure": {"cell": {"a": 7.399, "c": 21.166}, "sites": [["Cs", "6c", 0, 0, 0.1995], ["Pt", "3a", 0, 0, 0], ["Pt", "9e", 0.5, 0, 0], ["Se", "18h", 0.1624, 0.8376, 0.6075]], "relaxed_in": "r²SCAN+rVV10", "starting_structure": "a calculated one from the Materials Project"}, "values": {"has_imaginary_modes": false, "highest_frequency_cm-1": 232, "optical_frequencies_at_gamma_cm-1": [40, 40, 51, 51, 70, 70, 74, 74, 91, 91, 96, 98, 122, 157, 157, 168, 168, 182, 182, 183, 200, 201, 201, 210, 213, 213, 218, 222, 223, 225, 225, 228, 228], "highest_longitudinal_frequency_at_gamma_cm-1": 232, "frequencies_at_zone_boundary_cm-1": {"q = (0, 0, 3/2)": [18, 18, 34, 42, 42, 48, 48, 67, 72, 72, 82, 92, 92, 94, 98, 124, 157, 157, 168, 168, 182, 182, 183, 200, 200, 200, 210, 213, 213, 218, 221, 223, 225, 225, 228, 228], "q = (1/2, 0, 1/2)": [28, 40, 43, 43, 47, 50, 51, 52, 65, 70, 76, 80, 87, 93, 98, 116, 118, 142, 177, 191, 191, 192, 193, 201, 203, 207, 207, 209, 212, 219, 221, 222, 223, 223, 224, 228], "q = (0, 1/2, 1)": [33, 34, 37, 44, 46, 49, 57, 61, 63, 66, 76, 78, 93, 94, 98, 114, 118, 142, 177, 191, 191, 192, 193, 200, 204, 207, 207, 208, 212, 219, 221, 222, 222, 223, 223, 227]}, "dispersion_cm-1": {"(ζ, 0, 0)": {"ζ = 0": [0, 0, 0, 40, 42, 51, 51, 70, 70, 74, 75, 91, 91, 96, 98, 122, 157, 157, 168, 168, 182, 182, 183, 200, 201, 201, 210, 213, 213, 218, 222, 223, 225, 226, 228, 232], "ζ = 3/4*": [21, 29, 39, 41, 46, 48, 50, 65, 67, 70, 76, 86, 88, 96, 96, 115, 142, 149, 173, 178, 186, 188, 190, 199, 200, 201, 213, 215, 215, 218, 219, 222, 223, 225, 225, 229], "ζ = 3/2": [33, 34, 37, 44, 46, 49, 57, 61, 63, 66, 76, 78, 93, 94, 98, 114, 118, 142, 177, 191, 191, 192, 193, 200, 204, 207, 207, 208, 212, 219, 221, 222, 222, 223, 223, 227]}, "(ζ, ζ, 0)": {"ζ = 0": [0, 0, 0, 40, 42, 51, 51, 70, 70, 74, 75, 91, 91, 96, 98, 122, 157, 157, 168, 168, 182, 182, 183, 200, 201, 201, 210, 213, 213, 218, 222, 223, 225, 226, 228, 232], "ζ = 1/3*": [18, 38, 40, 42, 48, 51, 62, 65, 66, 72, 73, 74, 83, 95, 99, 100, 132, 132, 182, 182, 195, 196, 198, 201, 203, 204, 207, 212, 212, 217, 221, 222, 222, 223, 225, 225], "ζ = 1/2": [33, 34, 37, 44, 46, 49, 57, 61, 63, 66, 76, 78, 93, 94, 98, 114, 118, 142, 177, 191, 191, 192, 193, 200, 204, 207, 207, 208, 212, 219, 221, 222, 222, 223, 223, 227]}, "(0, 0, ζ)": {"ζ = 0": [0, 0, 0, 40, 40, 51, 51, 70, 74, 74, 77, 91, 91, 98, 101, 123, 157, 157, 168, 168, 182, 182, 183, 200, 201, 201, 210, 213, 213, 219, 222, 223, 225, 225, 228, 228], "ζ = 3/4*": [13, 13, 23, 41, 41, 50, 50, 68, 73, 73, 79, 91, 91, 98, 98, 124, 157, 157, 168, 168, 182, 182, 183, 200, 200, 200, 210, 213, 213, 218, 221, 223, 225, 225, 228, 228], "ζ = 3/2": [18, 18, 34, 42, 42, 48, 48, 67, 72, 72, 82, 92, 92, 94, 98, 124, 157, 157, 168, 168, 182, 182, 183, 200, 200, 200, 210, 213, 213, 218, 221, 223, 225, 225, 228, 228]}}, "density_of_states": {"bin_width_cm-1": 20, "percent_of_modes": [1, 6, 13, 11, 10, 4, 3, 3, 3, 12, 19, 16]}, "mean_frequency_cm-1": 140, "mean_frequency_by_element_cm-1": {"Cs": 55, "Pt": 126, "Se": 178}, "debye_temperature_of_the_mean_frequency_K": 268, "widest_gap_cm-1": 11, "branch_groups": [{"branches": 18, "range_cm-1": [0, 157], "kinetic_energy_percent": {"Pt": 44, "Cs": 33, "Se": 22}}, {"branches": 18, "range_cm-1": [168, 232], "kinetic_energy_percent": {"Se": 78, "Pt": 22}}], "zero_point_energy_meV_per_atom": 26.0, "vibrational_free_energy_meV_per_atom": {"50 K": 25, "100 K": 18, "200 K": -7, "298 K": -43, "600 K": -198, "1000 K": -464}, "vibrational_entropy_J_per_K_mol_atoms": {"50 K": 7.3, "100 K": 16.7, "200 K": 30.8, "298 K": 40.1, "600 K": 57.1, "1000 K": 69.8}, "isochoric_heat_capacity_J_per_K_mol_atoms": {"50 K": 9.9, "100 K": 17.5, "200 K": 22.5, "298 K": 23.8, "600 K": 24.7, "1000 K": 24.8}, "isochoric_specific_heat_at_298_K_J_per_g_K": 0.188, "mean_on_site_force_constant_N_per_m": {"Cs": 26, "Pt": 236, "Se": 162}, "rms_displacement_along_one_axis_at_298_K_Å": {"Cs": 0.16, "Pt": 0.108, "Se": 0.116}, "rms_displacement_along_one_axis_at_0_K_Å": {"Cs": 0.051, "Pt": 0.033, "Se": 0.041}, "rms_displacement_by_axis_at_298_K_Å": {"Cs": {"c": 0.138, "perpendicular to c": 0.17}, "Pt": {"c": 0.14, "perpendicular to c": 0.087}, "Se": {"c": 0.142, "perpendicular to c": 0.101}}}, "ground_state": {"method": "r²SCAN+rVV10", "program": "dft", "energy_above_hull_meV_per_atom": 0, "magnetic_order": "none"}, "notes_on_the_results": {"notes": ["The zone's boundary is listed only where a wave doubles the cell. The softest mode there has 61% of its kinetic energy on Pt and 38% on Se, and moves the atoms mostly perpendicular to c."]}, "run_times": {"this_property": ["r²SCAN+rVV10 single point (12 atoms, 128 k-points): 19 s on 4 vCPUs (AMD EPYC).", "r²SCAN+rVV10 single point, 40 runs: from 19 s (12 atoms, 128 k-points) to 58 s (24 atoms, 64 k-points) on 16 vCPUs (AMD EPYC), summing to 25 min.", "r²SCAN DFPT permittivity and Born charges with their ground state (12 atoms, 108 k-points, further k-points of its own for the field's response): 61 s on 16 vCPUs (AMD EPYC).", "phonopy, phonon spectrum and thermal properties from given force constants (12 atoms): 3 s on 4 vCPUs (AMD EPYC).", "phonopy, phonon density of states from given force constants (12 atoms): 2 s on 4 vCPUs (AMD EPYC).", "phonopy, phonon dispersion from given force constants (12 atoms): 2 s on 4 vCPUs (AMD EPYC).", "Together these used 7.1 vCPU-hours."]}}